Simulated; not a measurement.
{"material": "A free film of monoclinic (P2₁/c) HfO2 with (001) faces, 6 layers of cations thick, in a 2×1 cell, at its crystal's own lattice, bare, doped with 1 × (1 Y for Hf and 1 interstitial H) in the cell", "series": ["A free film of HfO2, 6 layers of cations thick, with 4 in each, at its crystal's own lattice, doped with 1 × (1 Y for Hf and 1 interstitial H) in the cell. What changes is the phase and its face.", "A free film of monoclinic (P2₁/c) HfO2 with (001) faces, 6 layers of cations thick, in a 2×1 cell, at its crystal's own lattice, bare, doped with 1 × (a dopant's neutral group) in the cell. What changes is the dopant.", "A free film of a compound in the phase monoclinic (P2₁/c) with (001) faces, 6 layers of cations thick, in a 2×1 cell, at its crystal's own lattice, bare, doped with 1 × (1 Y for the host's cation and 1 interstitial H) in the cell. What changes is the compound."], "method": "Plane-wave PAW DFT in VASP 6.6.1, with static nuclei and a 600 eV cutoff, on a neutral periodic film of Hf23YO48H with 14 Å of vacuum and a dipole correction. It was cut from the crystal's r²SCAN+rVV10 structure (indexed on a cell of 5.087, 5.183 and 5.249 Å at 90.0°, 99.3° and 90.0°), with a face of 10.174 × 5.183 Å at 90.0°. Energies are on a 1×2 k-mesh that is shifted off Γ. Levels are on a 1×2 one with Γ, which can miss a band's edge, and so are HSE06's energies, as differences from r²SCAN+rVV10's. One-shot HSE06 is HSE06's energy and levels on r²SCAN+rVV10's orbitals, without self-consistency. There is no vibrational energy, substrate or electrode. The cell has 24 cation sites, 4 in each layer, so the dopants aren't dilute. At each depth the learned potential PET-MAD, with an electrostatic term of ours, searched their sites and surroundings, from the undoped film's r²SCAN+rVV10 structure. The dopants stay in the named layers of cations, or for an anion beside them, and anything that only balances their charge may lie about a layer further. The middle is only 2 layers under a face's, so it isn't the bulk. It is both central layers, which dopants may share, so the sign of the vacuum's step there can depend on which the search took. r²SCAN+rVV10 relaxed the lowest few, with every atom free and steps from PET-MAD, and the other functionals' values are single points on the lowest that keeps the phase, or failing that the lowest. Any in which an added atom has moved well over a layer from its depth is passed over. For the solution energy the undoped film takes up 1 cation of bixbyite Y2O3 and 0.5 H2O and gives off 1 cation of monoclinic HfO2, with molecules as free ones at 0 K. By our own mark, a doped film keeps its phase if the bonds of the half of its cations that lie furthest from the dopants are, as vectors, within 0.16 Å of the undoped film's on average.", "known_errors": ["r²SCAN+rVV10's segregation energies, against 4 estimated from annealed surfaces (Y in ZrO2 and Al2O3, Ca in MgO and Mg in Al2O3): 143% off on average (our mark is 50%), and 3 are too large in size; 4 of 4 have the right sign. This missed our marks. Their trends across dopants, and the solution energies, are unchecked.", "The crystals' ionisation energies in HSE06, one-shot or self-consistent, against 9 from photoemission on oxides and GaN: 7% off on average (our mark is 10%), and 3 are too large in size; the changes between them are 71% off (mark 50%), and 24 of 27 go the right way. This missed our marks.", "A search with twice the effort, from another seed, found a lower form, by over 0.05 eV a cell, in 3 of 35 of the dopants' depths that keep their phase. The largest gain was 1.05 eV a cell, or 70% of their mean solution energy.", "In PBEsol, Quantum ESPRESSO's energies for each area differ from VASP's by 1.1% on average, in 82 of our bare films.", "On average over the 348 of our bare HfO2 films that had both, one-shot HSE06 differs from self-consistent HSE06 by 0.3% in the energy for each area, +0.05 eV (+0.6%) in the ionisation energy and +0.13 eV (+2.5%) in the gap.", "Another code, our DFT code, with its own PAW files, puts the polar, antipolar and tetragonal crystals' r²SCAN+rVV10 energies over the monoclinic's within 2.1 meV per cation of VASP's, and within 3.5%.", "A dopant's own empty level may be further off. One-shot gaps are wider than self-consistent ones by 10% in TiO2, 32% in CeO2, and within 5% of them in our other compounds that had both.", "A doped film often has several nearly tied forms, and which is lowest can change the vacuum's step by 1 eV, or as much as its whole size."], "doubts": ["Some of these results are doubtful; see the notes after them."], "thickness_at_the_crystal's_density_nm": 1.55, "segregation_energy_eV_per_Y": {"about": "The film's energy with the dopants there, over that with them in its middle.", "in the top layer": {"r²SCAN+rVV10": -2.067, "r²SCAN": -2.038, "PBEsol": -1.88, "LDA": -1.876, "one-shot HSE06": -2.034, "methods_agree_on_the_sign": "yes"}, "in the second layer": {"r²SCAN+rVV10": -0.918, "r²SCAN": -0.909, "PBEsol": -0.904, "LDA": -0.868, "one-shot HSE06": -0.952, "methods_agree_on_the_sign": "yes"}}, "about_the_edges": "Against the vacuum beside each face. The film's own edges are its last filled and first empty levels, wherever in the film they lie.", "the_undoped_film's_own_edges_eV": {"r²SCAN+rVV10": {"top": {"ionisation_energy": 7.4, "electron_affinity": 3.22}, "bottom": {"ionisation_energy": 7.4, "electron_affinity": 3.22}, "gap": 4.18}, "one-shot HSE06": {"top": {"ionisation_energy": 8.17, "electron_affinity": 2.78}, "bottom": {"ionisation_energy": 8.17, "electron_affinity": 2.78}, "gap": 5.39}}, "about_the_sites": "Coordinations are Hoppe's effective ones, with their weighted bond lengths, and charges are Bader's.", "with_the_dopants": {"in the top layer": {"search": "PET-MAD relaxed 580 starts, of which 0 left the phase, and r²SCAN+rVV10 relaxed 3. Of PET-MAD's starts, 8 came from the forms that like dopants or hosts take. The others ended +0.08 and +0.09 eV from this one.", "r²SCAN+rVV10_change_in_the_bonds_far_from_them_A": 0.01, "that_change_in_each_layer_from_the_top_A": [0.24, 0.07, 0.03, 0.01, 0.01, 0.01], "solution_energy_eV_per_Y": {"r²SCAN+rVV10": -1.836, "r²SCAN": -1.685, "PBEsol": -1.638, "LDA": -1.983, "one-shot HSE06": -1.576, "methods_agree_on_the_sign": "yes"}, "change_from_the_undoped_film_in_the_top's_vacuum_over_the_bottom's_eV": {"PBEsol": -0.63, "LDA": -0.64}, "the_film's_own_edges_eV": {"r²SCAN+rVV10": {"top": {"ionisation_energy": 6.75, "electron_affinity": 2.57}, "bottom": {"ionisation_energy": 7.4, "electron_affinity": 3.21}, "gap": 4.19}, "one-shot HSE06": {"top": {"ionisation_energy": 7.52, "electron_affinity": 2.13}, "bottom": {"ionisation_energy": 8.17, "electron_affinity": 2.77}, "gap": 5.39}}, "r²SCAN+rVV10_sites": [{"what": "Y", "depth_under_the_top_layer_A": -0.36, "coordination": 4.1, "bond_A": 2.192, "bader_charge_e": 2.23}, {"what": "H", "depth_under_the_top_layer_A": -1.19, "distances_to_those_before_A": [2.91]}]}, "in the second layer": {"search": "PET-MAD relaxed 632 starts, of which 0 left the phase, and r²SCAN+rVV10 relaxed 4. Of PET-MAD's starts, 9 came from the forms that like dopants or hosts take. The others ended -0.19 (with the H out of this depth), +0.67 and +0.75 eV from this one.", "r²SCAN+rVV10_change_in_the_bonds_far_from_them_A": 0.05, "that_change_in_each_layer_from_the_top_A": [0.67, 0.33, 0.16, 0.08, 0.05, 0.03], "solution_energy_eV_per_Y": {"r²SCAN+rVV10": -0.688, "r²SCAN": -0.556, "PBEsol": -0.663, "LDA": -0.975, "one-shot HSE06": -0.494, "methods_agree_on_the_sign": "yes"}, "change_from_the_undoped_film_in_the_top's_vacuum_over_the_bottom's_eV": {"r²SCAN+rVV10": 0.3, "r²SCAN": 0.3, "PBEsol": 0.25, "LDA": 0.25}, "the_film's_own_edges_eV": {"r²SCAN+rVV10": {"top": {"ionisation_energy": 7.72, "electron_affinity": 3.54}, "bottom": {"ionisation_energy": 7.41, "electron_affinity": 3.24}, "gap": 4.18}, "one-shot HSE06": {"top": {"ionisation_energy": 8.49, "electron_affinity": 3.09}, "bottom": {"ionisation_energy": 8.18, "electron_affinity": 2.79}, "gap": 5.39}}, "r²SCAN+rVV10_sites": [{"what": "Y", "depth_under_the_top_layer_A": 2.5, "coordination": 6.1, "bond_A": 2.286, "bader_charge_e": 2.24}, {"what": "H", "depth_under_the_top_layer_A": 0.69, "distances_to_those_before_A": [3.01]}]}, "in the middle": {"search": "PET-MAD relaxed 581 starts, of which 1 left the phase, and r²SCAN+rVV10 relaxed 3. Of PET-MAD's starts, 9 came from the forms that like dopants or hosts take. The others ended +0.01 and +0.02 eV from this one.", "r²SCAN+rVV10_change_in_the_bonds_far_from_them_A": 0.02, "that_change_in_each_layer_from_the_top_A": [0.01, 0.01, 0.05, 0.12, 0.07, 0.03], "solution_energy_eV_per_Y": {"r²SCAN+rVV10": 0.231, "r²SCAN": 0.354, "PBEsol": 0.241, "LDA": -0.107, "one-shot HSE06": 0.458, "methods_agree_on_the_sign": "no"}, "change_from_the_undoped_film_in_the_top's_vacuum_over_the_bottom's_eV": {"PBEsol": 0.25, "LDA": 0.24}, "the_film's_own_edges_eV": {"r²SCAN+rVV10": {"top": {"ionisation_energy": 7.4, "electron_affinity": 3.44}, "bottom": {"ionisation_energy": 7.13, "electron_affinity": 3.16}, "gap": 3.97}, "one-shot HSE06": {"top": {"ionisation_energy": 8.17, "electron_affinity": 2.99}, "bottom": {"ionisation_energy": 7.89, "electron_affinity": 2.72}, "gap": 5.17}}, "r²SCAN+rVV10_sites": [{"what": "Y", "depth_under_the_top_layer_A": 7.7, "coordination": 6.8, "bond_A": 2.246, "bader_charge_e": 2.23}, {"what": "H", "depth_under_the_top_layer_A": 7.82, "distances_to_those_before_A": [2.61]}]}}, "r²SCAN+rVV10_structure_with_the_dopants_in_the_top_layer": {"cell_A": [[10.174, 0.0, 0.0], [0.0, 5.183, 0.0], [0.0, 0.0, 29.3]], "fractional_positions": {"H": "0.0528 0.0684 0.7618", "O": "0.6735 0.6449 0.7609; 0.1782 0.7670 0.7565; 0.9971 0.2072 0.7503; 0.4682 0.1758 0.7444; 0.9195 0.6928 0.7035; 0.4177 0.6888 0.6996; 0.2325 0.2669 0.6850; 0.7270 0.2574 0.6830; 0.6812 0.7612 0.6705; 0.1899 0.7736 0.6680; 0.0037 0.3364 0.6517; 0.4945 0.3128 0.6492; 0.9514 0.8308 0.6137; 0.4549 0.8235 0.6117; 0.7724 0.2611 0.5924; 0.2697 0.2576 0.5914; 0.7248 0.7454 0.5823; 0.2251 0.7458 0.5808; 0.0419 0.1791 0.5602; 0.5448 0.1763 0.5599; 0.9937 0.6779 0.5241; 0.4941 0.6762 0.5236; 0.8132 0.2462 0.5023; 0.3132 0.2465 0.5019; 0.7659 0.7598 0.4927; 0.2664 0.7593 0.4921; 0.5856 0.3295 0.4710; 0.0848 0.3292 0.4710; 0.0362 0.8280 0.4343; 0.5364 0.8285 0.4342; 0.8538 0.2629 0.4134; 0.3538 0.2628 0.4131; 0.8083 0.7499 0.4021; 0.3085 0.7502 0.4018; 0.6249 0.1833 0.3827; 0.1248 0.1832 0.3826; 0.0789 0.6809 0.3434; 0.5790 0.6809 0.3434; 0.8876 0.2364 0.3259; 0.3877 0.2365 0.3257; 0.8519 0.7505 0.3086; 0.3520 0.7505 0.3084; 0.6547 0.3017 0.2949; 0.1548 0.3022 0.2948; 0.1221 0.8083 0.2500; 0.6224 0.8080 0.2500; 0.8959 0.2956 0.2383; 0.3961 0.2954 0.2382", "Y": "0.7856 0.9509 0.7332", "Hf": "0.3126 0.9728 0.7227; 0.5723 0.4623 0.7147; 0.0847 0.5115 0.7138; 0.8331 0.5460 0.6403; 0.3374 0.5454 0.6362; 0.6196 0.0454 0.6248; 0.1130 0.0534 0.6239; 0.8760 0.9599 0.5494; 0.3781 0.9604 0.5487; 0.6604 0.4611 0.5351; 0.1600 0.4622 0.5344; 0.9192 0.5458 0.4599; 0.4201 0.5452 0.4596; 0.7023 0.0473 0.4458; 0.2024 0.0471 0.4455; 0.9634 0.9591 0.3699; 0.4636 0.9595 0.3697; 0.7430 0.4604 0.3567; 0.2431 0.4605 0.3565; 0.0070 0.5375 0.2776; 0.5071 0.5372 0.2776; 0.7758 0.0493 0.2693; 0.2757 0.0495 0.2692"}}, "notes_on_the_results": {"doubts": ["Another start with the dopants in the second layer ended 0.19 eV a cell lower in r²SCAN+rVV10, but isn't counted, since the H moved well over a layer from that depth."]}, "run_times": ["a crystal's r²SCAN+rVV10 relaxation in VASP, with steps from PET-MAD (12 atoms): 473 s on 16 vCPUs (AMD EPYC).", "a search of the faces with the learned potential PET-MAD, 4 runs (36 to 72 atoms): 132 to 349 s each on 16 vCPUs (AMD EPYC, Intel Xeon).", "a film's r²SCAN+rVV10 relaxation in VASP, with steps from PET-MAD, 15 runs (36 to 73 atoms): 607 to 2,384 s each on 16 vCPUs (AMD EPYC, Intel Xeon).", "a search of the dopants' sites with the learned potential PET-MAD, 12 runs (73 atoms): 186 to 586 s each on 32 vCPUs (AMD EPYC, Intel Xeon).", "a search of the dopants' sites with the learned potential PET-MAD, 9 runs (73 atoms): 29 to 164 s each on 8 vCPUs (AMD EPYC, Intel Xeon).", "a film's single points in VASP, in r²SCAN+rVV10, r²SCAN, PBEsol and the LDA, with Bader's charges by critic2, 4 runs (72 to 73 atoms): 1,451 to 3,388 s each on 16 vCPUs (AMD EPYC, Intel Xeon).", "a film's one-shot HSE06 single point in VASP, after one in r²SCAN+rVV10, 4 runs (72 to 73 atoms): 907 to 1,232 s each on 16 vCPUs (AMD EPYC, Intel Xeon).", "a crystal's single points in VASP, in r²SCAN+rVV10, r²SCAN, PBEsol and the LDA, with Bader's charges by critic2 (24 atoms): 471 s on 8 vCPUs (AMD EPYC).", "a crystal's one-shot HSE06 single point in VASP, after one in r²SCAN+rVV10, 2 runs (24 to 40 atoms): 163 to 751 s each on 16 vCPUs (AMD EPYC).", "a crystal's r²SCAN+rVV10 relaxation in VASP, with steps from PET-MAD (40 atoms): 1,171 s on 32 vCPUs (AMD EPYC).", "a crystal's single points in VASP, in r²SCAN+rVV10, r²SCAN, PBEsol and the LDA, with Bader's charges by critic2 (40 atoms): 1,337 s on 32 vCPUs (AMD EPYC).", "a crystal's single points in VASP, in r²SCAN+rVV10, r²SCAN, PBEsol and the LDA, with Bader's charges by critic2 (12 atoms): 176 s on 16 vCPUs (AMD EPYC).", "a crystal's one-shot HSE06 single point in VASP, after one in r²SCAN+rVV10 (12 atoms): 135 s on 8 vCPUs (AMD EPYC).", "a molecule's r²SCAN+rVV10 relaxation in VASP, and its single points in the other functionals (3 atoms): 457 s on 16 vCPUs (AMD EPYC)."]}